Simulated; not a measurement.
{"formula": "CaCrSi4O10", "space_group": "P4/ncc", "property": "effective masses", "method": {"name": "r²SCAN+U without spin–orbit coupling or phonons, as the bare bands' conductivity masses, averaged over each edge's carriers at 300 K", "program": "The DFT code and BoltzTraP2 26.3.1"}, "notes": ["A carrier's mass is the harmonic mean over directions.", "The distance to the next band is the least at one k-point, among the states within 0.1 eV of the edge.", "The moments are held in their order, which a real crystal may have lost at 300 K. Another order, even of nearly the same energy, can halve or double a heavy mass.", "Values are capped at 50 mₑ. A heavier mass is only rough, and the interpolation's noise can make it far too light.", "These masses can depend strongly on the U, and with the same U two codes differed by a quarter in one of our tests. Real carriers in such a crystal may hop as small polarons, which are left out.", "The remaining notes are on the crystal's structure and ground state.", "In our tests on oxides, the gap in r²SCAN with a U missed measured ones by 0.5 eV on average, and was about as often too wide as too narrow.", "r²SCAN+U can choose the wrong magnetic order, or give one to a crystal that really has none."], "caution": "Some of these results are doubtful; see the notes after them.", "structure": {"origin_choice": 2, "cell": {"a": 7.389, "c": 15.155}, "sites": [["Ca", "4b", 0.75, 0.25, 0], ["Cr", "4c", 0.25, 0.25, 0.0795], ["Si", "16g", 0.0022, 0.0781, 0.3526], ["O", "8f", 0.5428, 0.4572, 0.25], ["O", "16g", 0.0004, 0.1457, 0.0815], ["O", "16g", 0.0004, 0.2043, 0.8729]], "relaxed_in": "r²SCAN+U (U = 1 eV on Cr)", "starting_structure": "a measured one from the Crystallography Open Database"}, "values": {"electron_mass_mₑ": 0.68, "electron_masses_by_direction_mₑ": {"in the ab plane": 0.69, "along c": 0.66}, "electron_density_of_states_mass_mₑ": 0.67, "effective_density_of_conduction_states_at_300_K_per_cm3": 1.4e+19, "conduction_bottom_at": "Γ", "distance_to_the_next_conduction_band_of_its_spin_eV": 0.35, "hole_mass_mₑ": "over 50", "hole_masses_by_direction_mₑ": {"in the ab plane": "over 50", "along c": "over 50"}, "hole_density_of_states_mass_mₑ": 37, "effective_density_of_valence_states_at_300_K_per_cm3": 5.7e+21, "valence_top_at": "X", "distance_to_the_next_valence_band_of_its_spin_eV": 0.0}, "ground_state": {"method": "r²SCAN+U", "program": "dft", "energy_above_hull_meV_per_atom": 24, "magnetic_order": "antiferromagnetic", "kind_of_order_is_decided_in_this_method": false}, "notes_on_the_results": {"notes": ["The valence band comes within 0.02 eV of its top at Γ too.", "Holes, whose edge lies at X: 59 mₑ in the ab plane and over 4900 along c, with a harmonic mean of 88. Their band comes within 0.02 eV of that edge at Γ, where the gap counts as direct. Their density-of-states mass, with all bands and valleys, is 37.4 mₑ. Two bands of one spin meet at the edge.", "The remaining notes are on the crystal's structure and ground state.", "The lowest calculated mixture of competing phases rests on the fitted energy of Cr, with which that metal's compounds are usually off by 0.1 eV for each of its atoms, and seldom by over 0.3. Alloys and other metal-rich compounds of Cr are left out in r²SCAN+U, and one of them might lower the mixture.", "The magnetic order is undecided, since the lowest states are too close to rank with confidence.", "The gap depends on the order: in r²SCAN+U and on the same k-points, another state, with a net moment of 2.0 μB per formula unit, has a gap that is 0.14 eV narrower."], "on_the_method": {"known_error": "We have no test on magnets or on bands as narrow as its holes', whose masses depend strongly on the functional and the U, and whose real carriers often hop as small polarons."}}, "run_times": {"this_property": ["r²SCAN+U single point with band energies, 7 runs (64 atoms, 75 k-points, spin-polarised): from 58 s (bands at 1 k-point) to 9.9 min (bands at 320 k-points) on 16 vCPUs (AMD EPYC), summing to 32 min.", "BoltzTraP2, band interpolation and Boltzmann transport (64 atoms, 20 bands, 142 irreducible k-points): 6 s on 4 vCPUs (AMD EPYC).", "Together these used 8.4 vCPU-hours."]}}